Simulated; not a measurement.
{"formula": "URu2Rh", "space_group": "P4/mmm", "property": "orbital make-up of the electronic states", "method": {"name": "r²SCAN, with Löwdin's projections of the states", "program": "our DFT code", "known_error": "In our tests on 61 crystals, our DFT code and VASP agreed within 0.05 eV on a centre and 1 point on a share nine times in ten, but another choice of orbitals often changes a share by 10 to 60% of itself, and typically moves a centre by 0.1 eV, or by 0.3 for an early metal's d and 0.7 for a metal's p."}, "notes": ["Our DFT code projects the states on free atoms' orbitals, made orthogonal by Löwdin's method, and our own script averages over energy, so counts and shares are approximate.", "A shell's centre is the mean energy of the middle 80% of its filled states, over all its element's atoms, and its marks are the means around their 10% and 90% points. Its count includes its share of the bonds, so a formally empty shell has one too.", "Energies are from the Fermi level, and states are counted down to −12 eV, or −17 for U 6d. A shell may have gaps between its marks, so its centre is a mean and needn't be a level. Weight in a distant band can pull a mark far out, and the centre too.", "In reality the 5f states of U are much changed by spin–orbit coupling and by correlation, which are left out, so their figures are only a rough guide.", "Densities of states are of both spins, and are converged to about 5%, except beside narrow peaks and in dips. Those at the Fermi level are averaged over about 0.1 eV, so beside a steep edge they take in its tail.", "The rest of the states lies in shells that aren't named, such as most elements' outer s, or in no orbital, as between the atoms. Most metals' empty p shells aren't projected on, so their neighbours' counts and shares take in part of that weight.", "The d shell of U is wide enough to take in part of the neighbours' states, so its weight in the filled states and at the Fermi level can be too high.", "The remaining notes are on the crystal's structure and ground state.", "DFT can miss strong correlation in the 5f bands of uranium, so the real states at the Fermi level may be quite different."], "structure": {"cell": {"a": 4.008, "c": 3.898}, "sites": [["U", "1a", 0, 0, 0], ["Ru", "2e", 0, 0.5, 0.5], ["Rh", "1c", 0.5, 0.5, 0]], "relaxed_in": "r²SCAN", "starting_structure": "a calculated one from the Materials Project"}, "values": {"filled_shells": {"U 6d": {"electrons_per_atom": 3.2, "centre_eV": -3.27, "lower_mark_eV": -5.1, "upper_mark_eV": -0.9}, "U 5f": {"electrons_per_atom": 2.8, "centre_eV": -1.71, "lower_mark_eV": -3.9, "upper_mark_eV": -0.3}, "Ru 4d": {"electrons_per_atom": 7.1, "centre_eV": -2.59, "lower_mark_eV": -4.7, "upper_mark_eV": -0.8}, "Rh 4d": {"electrons_per_atom": 8.0, "centre_eV": -3.06, "lower_mark_eV": -4.8, "upper_mark_eV": -1.1}}, "states_at_the_fermi_level_per_eV_per_atom": 0.69, "mean_states_per_eV_per_atom_in_ranges_from_the_fermi_level": {"−1.5 to 0 eV": 1.12, "−0.3 to 0 eV": 0.82, "0 to 0.3 eV": 0.68, "0 to 1.5 eV": 2.17}, "shares_at_the_fermi_level_percent": {"Ru 4d": 36, "U 5f": 30, "Rh 4d": 13, "U 6d": 10, "the rest": 11}, "states_at_the_fermi_level_per_eV_per_atom_of_its_element": {"U 6d": 0.27, "U 5f": 0.85, "Ru 4d": 0.51, "Rh 4d": 0.35}}, "ground_state": {"method": "r²SCAN", "program": "our DFT code", "energy_above_hull_meV_per_atom": 0, "magnetic_order": "none"}, "notes_on_the_results": {"notes": ["Within 1.5 eV of the Fermi level the density of states, per eV and atom and averaged over about 0.1 eV, is highest (4.40) at +1.25 eV. Within 1.5 eV of the Fermi level it is lowest (0.67) at +0.15 eV."]}, "run_times": {"this_property": ["Our DFT code, r²SCAN single point with density of states (4 atoms, 9×9×9 k-mesh, 4,352-point k-mesh for the density of states): 17 s on 4 vCPUs (AMD EPYC)."]}}